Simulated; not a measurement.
{"formula": "CoCr(BO3)2", "space_group": "R-3", "property": "lattice thermal conductivity", "of": {"temperature_K": 300}, "method": {"name": "the phonons' Boltzmann equation with three-phonon, four-phonon and isotope scattering but none by spins, and wave-like tunnelling between branches, on forces from r²SCAN+U", "program": "The DFT code, phono3py 4.13 and FourPhonon 1.3, with our own scripts for the force constants", "known_error": "In our test of r²SCAN near 300 K on 44 crystals that are bonded in three dimensions, it lay typically 13% above single crystals' measured values and 50% above polycrystals', and one in ten was off by a factor of 2. None of those was a metal or a magnet, or held hydrogen."}, "notes": ["The conductivity is a mean over directions, for the perfect lattice as it is at 0 K, whether or not that survives to this temperature.", "The force constants were fitted to the forces in 70 randomly displaced supercells, with Born charges found by perturbation theory with PBEsol+U, on the crystal as relaxed in that, with a U of 3.32 eV on Co and 2.8 eV on Cr.", "The strongest bonds set the cubic forces' share, which says little of a loosely held atom.", "The carriers' medians are weighted by the heat that each mode carries, and that of the free path needn't be the product of the other two. These medians follow whichever modes still carry the heat, so more scattering can raise them.", "Branches are counted from the lowest at each wavevector.", "The phonons' mesh has 1,089 wavevectors, and a listed mode's share of the heat is that of all its equivalent wavevectors together. The modes nearest Γ also stand for the longer waves that the mesh misses, so their shares, and those of the lowest frequencies, depend on the mesh.", "Tunnelling between branches is in the conductivity, and is left out of the shares of the heat and of the medians.", "The grains' walls are taken to scatter every phonon. The values by axis within one grain include tunnelling.", "The crystal is taken as perfectly ordered, and any mixing of its elements on one kind of site, as in a solid solution, would usually lower the conductivity, and greatly if their masses differ widely.", "The heat capacity and the diffusivity too are the vibrations' alone.", "Wavevectors q are in the reciprocal axes of the conventional cell.", "The remaining notes are on the crystal's structure and ground state.", "In our tests on oxides, the gap in r²SCAN with a U missed measured ones by 0.5 eV on average, and was about as often too wide as too narrow.", "r²SCAN+U can choose the wrong magnetic order, or give one to a crystal that really has none."], "caution": "Some of these results are doubtful; see the notes after them.", "values": {"conductivity_W_per_m_K": 47, "conductivity_by_axis_W_per_m_K": {"a": 49, "b": 49, "c": 42}, "isotopically_pure_conductivity_W_per_m_K": 47, "conductivity_in_100_nm_grains_W_per_m_K": 25, "conductivity_by_axis_within_one_100_nm_grain_W_per_m_K": {"a": 26, "b": 26, "c": 24}, "frequency_below_which_heat_is_carried_in_100_nm_grains_cm-1": {"50%": 185, "90%": 332}, "percent_of_heat_by_the_lowest_three_branches_in_100_nm_grains": 68, "lattice_thermal_diffusivity_mm2_per_s": 16, "isochoric_heat_capacity_MJ_per_m3_K": 2.91, "heat_carriers": {"median_free_path_nm": 77, "median_speed_km_per_s": 5.0, "median_lifetime_ps": 14, "percent_of_heat_capacity_that_carries_half_the_heat": 2.1}, "frequency_below_which_heat_is_carried_cm-1": {"50%": 146, "90%": 302}, "percent_of_heat_by_frequency_cm-1": {"0 to 50": 6, "50 to 100": 25, "100 to 150": 22, "150 to 200": 21, "200 to 250": 9, "250 to 300": 8, "300 to 350": 6, "over 350": 4}, "percent_of_heat_by_branch": {"1": 26, "2": 29, "3": 25, "4": 4, "5": 3, "6": 2, "7 to 30": 11}, "modes_that_carry_the_most_heat": [{"branch": 3, "at": "q = (1/11, 0, 0)", "equivalent_wavevectors": 6, "frequency_cm-1": 78, "speed_km_per_s": 10, "lifetime_ps": 40, "percent_of_heat": 4.0}, {"branch": 2, "at": "q = (1/11, 0, 0)", "equivalent_wavevectors": 6, "frequency_cm-1": 48, "speed_km_per_s": 6.3, "lifetime_ps": 96, "percent_of_heat": 3.9}, {"branch": 3, "at": "q = (0, 0, 1/3)", "equivalent_wavevectors": 2, "frequency_cm-1": 62, "speed_km_per_s": 7.8, "lifetime_ps": 100, "percent_of_heat": 2.5}, {"branch": 3, "at": "q = (0, 1/11, 1/3)", "equivalent_wavevectors": 6, "frequency_cm-1": 93, "speed_km_per_s": 8.4, "lifetime_ps": 36, "percent_of_heat": 2.4}, {"branch": 1, "at": "q = (1/11, 0, 1/3)", "equivalent_wavevectors": 6, "frequency_cm-1": 54, "speed_km_per_s": 5.0, "lifetime_ps": 76, "percent_of_heat": 1.8}, {"branch": 2, "at": "q = (1/11, 0, 1/3)", "equivalent_wavevectors": 6, "frequency_cm-1": 56, "speed_km_per_s": 5.2, "lifetime_ps": 72, "percent_of_heat": 1.8}, {"branch": 1, "at": "q = (0, 1/11, 1/3)", "equivalent_wavevectors": 6, "frequency_cm-1": 58, "speed_km_per_s": 5.4, "lifetime_ps": 57, "percent_of_heat": 1.5}, {"branch": 3, "at": "q = (1/11, 0, 1/3)", "equivalent_wavevectors": 6, "frequency_cm-1": 104, "speed_km_per_s": 9.4, "lifetime_ps": 19, "percent_of_heat": 1.5}], "heat_capacity_weighted_anharmonic_linewidth_percent_of_frequency": 0.62, "cubic_forces_at_classical_thermal_displacements_percent_of_harmonic": 12, "four_phonon_percent_of_heat_carrying_phonons_scattering": 2, "tunnelling_percent_of_conductivity": 1}, "structure": {"cell": {"a": 4.525, "c": 14.041}, "sites": [["Co", "3a", 0, 0, 0], ["Cr", "3b", 0, 0, 0.5], ["B", "6c", 0, 0, 0.2535], ["O", "18f", 0.0059, 0.3067, 0.748]], "relaxed_in": "r²SCAN+U (U = 2.3 eV on Co and 1 eV on Cr)", "starting_structure": "a calculated one from the Open Quantum Materials Database"}, "ground_state": {"method": "r²SCAN+U", "program": "dft", "energy_above_hull_meV_per_atom": 30, "magnetic_order": "antiferromagnetic"}, "notes_on_the_results": {"notes": ["Those differ slightly, which adds to the error of any difference between the runs, and can by itself fail a check.", "The forces are those of the antiferromagnetic state that was calculated, at 0 K. Its spins or orbitals then have less symmetry than the crystal, so the fit averages the force constants over their domains, and misses the harmonic forces by 1.2%. Heat that the spins carry is left out, and so is their scattering of phonons. That scattering would lower the lattice's part, above all where the spins are disordered. In our test at 300 K, MnF₂, MnO and MnTe, and NiO and Fe₂O₃ with a U, came out at 0.7 to 1.4 times their measured conductivities, but Cr₂O₃ at 3.4 times.", "The conductivity would be 2% higher without four-phonon scattering, and unchanged in the relaxation-time approximation.", "Our own correction for the longest sound waves, which phono3py's mesh samples poorly, gives 10% of the conductivity.", "By the fitted force constants, the lowest optical mode at Γ is 285 cm⁻¹, with 89% of its kinetic energy on O; and the lowest mode of the waves that double the cell, at q = (0, 0, 3/2), is 178 cm⁻¹, moving the atoms mostly perpendicular to c, with 45% of its kinetic energy on Co and 45% on O. A mode can be low because its atoms are heavy, so these shares needn't show which atom is held most loosely.", "The fitted force constants give no imaginary phonon.", "Its harmonic spectrum, by frozen waves, isn't settled, since shifts of the atoms by about 0.003 Å changed the energy or the moments by more than harmonic forces allow. So its stability isn't known, and the same may have spoilt the numbers here."]}, "run_times": {"this_property": ["Drawing of randomly displaced supercells: 2 s on 4 vCPUs (Intel Xeon).", "r²SCAN+U single point, with its SCF unconverged, 2 runs (100 atoms, 2×2×2 k-mesh, spin-polarised): 9.9 to 11 min each on 16 vCPUs (AMD EPYC).", "r²SCAN+U single point, 2 runs (100 atoms, 2×2×2 k-mesh, spin-polarised): 25 to 31 min each on 32 vCPUs (AMD EPYC).", "r²SCAN+U single point, 13 runs (spin-polarised): from 11 min (60 atoms, 12 k-points) to 41 min (80 atoms, 2×2×2 k-mesh) on 16 vCPUs (AMD EPYC), summing to 4.7 h.", "r²SCAN+U single point, 59 runs (spin-polarised): from 27 s (60 atoms, 2×2×2 k-mesh) to 5.3 min (100 atoms, 2×2×2 k-mesh) on 16 vCPUs (AMD EPYC), summing to 2.4 h.", "PBEsol+U single point (20 atoms, 64 k-points, spin-polarised): 33 s on 4 vCPUs (AMD EPYC).", "PBEsol+U single point (20 atoms, 224 k-points, spin-polarised): 16 s on 16 vCPUs (AMD EPYC).", "PBEsol+U relaxation (20 atoms, 64 k-points, spin-polarised, 5 steps): 17 s on 16 vCPUs (AMD EPYC).", "PBEsol+U single point with band energies, 2 runs (20 atoms, 224 k-points, spin-polarised): 17 s (bands at 30 k-points) and 18 s (bands at 195 k-points) on 16 vCPUs (AMD EPYC).", "PBEsol+U DFPT permittivity and Born charges with their ground state (20 atoms, 90 k-points, further k-points of its own for the field's response, spin-polarised): 39 s on 16 vCPUs (AMD EPYC).", "phono3py and FourPhonon, phonon Boltzmann transport with three-phonon scattering and randomly sampled four-phonon processes, after a fit of force constants to given forces (10 atoms, 1,089 three-phonon q-points): 4.6 min on 16 vCPUs (AMD EPYC).", "Together these used 151 vCPU-hours."]}}